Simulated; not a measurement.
{"formula": "ScIrIn", "space_group": "P-62m", "property": "optical response and colour of a metal", "method": {"name": "r²SCAN", "program": "dft", "known_error": "In our tests on 21 metals, its reflectance near 633 nm missed the measured one by 4 percentage points in the median, but by 19 to 28 in copper, TiN and AuAl₂, and in an earlier test by 38 in VN."}, "notes": ["The spectrum is that of independent particles, without local fields or spin–orbit coupling. The free electrons' damping isn't calculated, but taken as 0.1 eV. The transitions between bands are smeared by 0.1 eV, and their lifetimes, which would smooth peaks and dips, are left out.", "A reflectance is a flat surface's at normal incidence, and the colour is that of its mirror reflection in daylight. They and ε are means over polarisations. The film is free-standing and has that mean ε, and the sunlight is AM1.5G. The sphere is far smaller than the wavelength, and a value for a range is a mean over photon energy. The dip is the lowest clear local minimum from 390 to 750 nm, and its place is only rough.", "The lowest plasmon is taken as the first energy at which ε₁ rises through zero with an ε₂ under 2, or under 5 if that zero is sharp. The strongest peak of energy loss can lie far higher. Over 8 eV ε₁ often grazes zero, so the plasmon can be many eV wide, and another zero could have counted. Its energy hasn't been tested against measurement."], "values": {"unscreened_plasma_energy_of_free_electrons_eV": 3.52, "least_unscreened_plasma_energy_over_polarisations_eV": 3.31, "polarisation_of_plasmon_and_onset": "along c", "lowest_plasmon_eV": 12.31, "interband_onset_eV": null, "reflectance_percent": {"450 nm": 50, "550 nm": 46, "633 nm": 43, "650 nm": 41}, "permittivity_at_633_nm": {"ε1": 9.6, "ε2": 15}, "dip_in_reflectance": {"wavelength_nm": 670, "reflectance_percent": 40}, "interband_ε2": {"0.5 eV": 61, "0.75 eV": 36, "1 eV": 23, "1.25 eV": 22, "1.5 eV": 14, "2 eV": 16, "3 eV": 18, "5 eV": 11}, "colour_CIELAB": {"L*": 73, "a*": 2, "b*": -4, "C*": 4}, "sunlight_absorbed_by_an_opaque_piece_percent": 48, "daylight_through_a_10_nm_film_percent": 26, "width_of_hyperbolic_range_eV": 0.0, "absorption_of_a_small_sphere_in_water_um2_per_um3": {"400 to 700 nm": 12, "700 to 1350 nm": 7.5}, "mean_interband_ε2_from_800_to_2500_nm": 29}, "structure": {"cell": {"a": 7.71, "c": 3.252}, "sites": [["Sc", "3f", 0.3903, 0, 0], ["Ir", "1a", 0, 0, 0], ["Ir", "2d", "1/3", "2/3", 0.5], ["In", "3g", 0.7181, 0, 0.5]], "relaxed_in": "r²SCAN", "starting_structure": "a calculated one from the Alexandria database"}, "ground_state": {"method": "r²SCAN", "program": "dft", "energy_above_hull_meV_per_atom": 50, "magnetic_order": "none"}, "notes_on_the_results": {"notes": ["The free electrons' plasma energy is 3.52 eV (3.3 across c and 3.9 along c). The plasmon is given for light polarised along c, where the crystal conducts best. That polarisation's ε₁ first rises through zero at 1.45 eV, but with an ε₂ of 11 that is too damped to count as a plasmon. The lowest zero that is sharp, or has little loss, is the plasmon at 12.31 eV.", "Up to 8 eV, the mean ε₂ of the transitions between bands has a local peak of 20 at 2.8 eV. For light polarised along c, the ε₂ of the transitions between bands is already over 1 at 0.3 eV, the lowest energy that is looked at, so no onset is given. A clear window, in which it stays under 1 just above the plasmon, is looked for only where the plasmon lies under 5 eV.", "At 633 nm, depending on the polarisation, it reflects 45% across c and 40% along c, a contrast of 5 points.", "Between 0.5 and 5 eV, a small sphere of it in water absorbs with its most prominent peak at 1.76 eV, where its cross-section for each volume is 11 μm² per μm³ and ε is 4.0 + 13i for the polarisation that absorbs most. By 5 eV that cross-section has risen further, to 50. The sphere's plasmon needs ε₁ near −3.5 and a small ε₂.", "From 2.90 eV to 3.68 eV, ε₁ is negative for one polarisation and positive for another, and that is the widest of several such stretches. But to count as hyperbolic it has to be larger in size than ε₂ in both, and no such range is 0.05 eV wide. Within that stretch it comes nearest at 3.12 eV, where ε is −3.1 + 16i across c and 3.1 + 14i along c."]}, "run_times": {"this_property": ["r²SCAN single point with independent-particle optics (9 atoms, 468 k-points, 143 bands, k·p interpolation between the k-points): 87 s on 4 vCPUs (AMD EPYC)."]}}